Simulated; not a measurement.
{"material": "amorphous SiO₂/largely crystalline HfO₂ with an oxide layer of 75% C and 25% Dy", "family": "dipole layers between amorphous silica and largely crystalline hafnia", "design": {"dopant": "Dy", "codopant": "C", "share": 75}, "added_cations_1e14_per_cm2": {"C": 5.44, "Dy": 1.81}, "method": "Learned potentials made this structure. NEP89 quenched the two films, and PET-MAD relaxed them, and then, with every mass set to 25 u, melted the middle of the stack at 5000 K, held it at 3200 K for 4.5 ps, cooled it to 1400 K in 9 ps and then to 100 K, and relaxed it. r²SCAN in our DFT code at 500 eV (PAW, Γ point, dipole correction) then relaxed it for up to 12 steps, towards 0.12 eV/Å. Atoms tagged 0 stayed where the potentials put them, and those tagged 2 moved as one body. The undoped stacks' and crystalline oxides' values were calculated beforehand in our DFT code, with the same PAW files. A threshold shift is the vacuum step of a blank, which is the same stack with a layer of HfO₂, less this stack's. The learned potential is poor for open 4f shells, so it melted Y in place of Dy, and only the DFT relaxation tells the two apart. There Dy is trivalent, with its 4f electrons held in the core, so their levels are left out of the gap. In trials with C alone, no chain of bonds joined the silica to the hafnia in 12 of 16 cells. The shift of such a cell is that of two separate faces with the oxide between them, and not of a bonded gate stack. About half of the carbon was free CO₂.", "check_against_measurements": "This method missed its check: for six elements, differences between mean shifts were 0.32 V off, where 0.25 was allowed and predicting no change gives 0.44. That supports a large change's direction, and not its size. The other quantities are unchecked. No measured shift was compared for C. Measured with Dy alone, in other stacks: about −0.25 V from a 1 nm cap, of which an unknown share reached the interface (Van Elshocht et al., Journal of Vacuum Science and Technology B 27, 209, 2009).", "limits": "There is no silicon channel, gate metal or fixed charge, and the layer was put at the interface by hand. The potentials have no explicit long-range electrostatics. PET-MAD's energies favour large dipoles more than r²SCAN's do, so it probably exaggerates differences between layers. The slab's free faces can set its gap. The melt's height is fixed by an assumed volume for each oxide, which the added thickness mostly repeats.", "note": "This is one small glass. Its step scatters from glass to glass by 0.6 to 1.2 V, depending on the layer, so only the mean of many is a prediction. A state's shares are as our DFT code divides it among the atoms, and another division would give other shares.", "caution": "Some of these results are doubtful; see the notes after them.", "zero_of_the_shifts": "The blank only adds HfO₂ to HfO₂, which should shift nothing, yet its vacuum step lies 0.26 ± 0.05 V from that of the stack with no layer, for an unknown cause. So the zero of these shifts is unsure by about that much, and those from the blank were mostly more negative than the measured ones.", "r2SCAN": {"vacuum_step_hafnia_less_silica_eV": 0.041, "slab_gap_eV": 4.16, "highest_filled_state_shares": {"O": 0.95, "Si": 0.0, "Hf": 0.04, "C": 0.0, "Dy": 0.0}, "lowest_empty_state_shares": {"O": 0.7, "Si": 0.28, "Hf": 0.01, "C": 0.01, "Dy": 0.01}, "threshold_shift_V": -1.436, "largest_force_left_eV_per_angstrom": 3.8, "dopants": {"C": {"effective_coordination_number": 2.46, "oxygen_bond_angstrom": 1.212, "share_of_its_oxygens_on_Si": 0.0, "share_of_its_oxygens_on_Hf": 0.47}, "Dy": {"effective_coordination_number": 4.59, "oxygen_bond_angstrom": 2.199, "share_of_its_oxygens_on_Si": 0.1, "share_of_its_oxygens_on_Hf": 0.7}}, "Si_O_Si_bridges": 47, "oxygens_on_one_Si": 2, "O_O_bonds": 0}, "structure_from_the_learned_potentials": {"cell_angstrom": [10.5, 10.5, 30.0], "elements": "O O Si O Si O O O O O Si Si O O O O O O O Si O O Si O O O O O Si O O O O Si O Si O Si O O Si O O O Si O O O Si O Si Si Si Si Si O O O O O O O O O Si Si Si Si O Si O Si O O O Hf O O O O O O O Hf Hf O O O O O Hf Hf O O O O O O Hf Hf O O Hf O Hf O O Hf Hf O Hf Hf O O Hf O Hf O O Hf O O O O O O Hf O Hf O O Hf O O O Hf O Hf Hf O O Hf Hf O C O O O C O O O Dy C O O O O O Dy O C O O C O C", "tags": "11101100100001111100010011001010101110101001101101000000001100000111111121221212111222211121221111211111122112211222122221212222112211121122211211111111111111111111111", "positions_angstrom": [[2.412, 3.699, 11.938], [10.22, 4.667, 9.499], [2.528, 0.288, 9.383], [2.556, 7.418, 8.686], [10.244, 1.561, 12.182], [6.966, 1.878, 13.289], [2.048, 0.667, 7.859], [3.734, 3.728, 5.926], [1.492, 9.607, 9.813], [0.396, 8.59, 7.642], [4.088, 7.032, 8.336], [5.14, 9.681, 6.807], [4.251, 5.845, 7.248], [3.971, 10.166, 9.894], [5.613, 10.43, 12.092], [7.49, 4.296, 12.684], [0.15, 7.332, 9.844], [0.774, 5.672, 11.686], [7.866, 5.01, 7.537], [4.957, 4.532, 6.61], [5.914, 10.472, 8.008], [8.226, 10.486, 9.275], [1.022, 4.642, 8.5], [4.654, 8.32, 7.546], [6.842, 1.79, 10.704], [6.293, 8.914, 10.112], [7.579, 8.41, 7.837], [7.849, 2.363, 8.276], [8.197, 3.072, 13.453], [9.134, 9.117, 5.765], [9.665, 3.015, 12.76], [1.551, 3.405, 7.588], [7.121, 4.348, 9.94], [1.189, 8.236, 8.99], [0.734, 4.201, 15.02], [10.158, 5.959, 10.536], [4.419, 8.223, 11.708], [7.139, 3.821, 8.356], [3.437, 5.945, 11.74], [9.204, 5.132, 5.394], [2.205, 5.091, 11.205], [6.347, 9.361, 5.732], [3.873, 10.435, 6.134], [2.23, 4.941, 9.572], [5.023, 9.488, 10.933], [7.524, 7.031, 5.65], [6.121, 6.128, 11.77], [2.55, 1.726, 10.116], [2.306, 0.413, 6.276], [4.391, 2.113, 12.041], [7.704, 5.474, 5.988], [7.001, 9.549, 8.832], [0.225, 5.644, 5.781], [2.143, 3.384, 6.046], [7.676, 8.526, 6.212], [5.615, 3.677, 7.827], [6.231, 4.824, 5.582], [2.024, 1.841, 5.542], [4.886, 6.6, 9.633], [9.549, 1.619, 10.656], [0.423, 7.21, 5.325], [0.58, 5.734, 7.375], [1.295, 9.807, 5.61], [1.266, 4.502, 5.217], [0.193, 8.676, 6.05], [4.734, 6.714, 11.235], [7.353, 5.182, 11.319], [8.168, 1.521, 9.743], [8.684, 6.09, 11.142], [5.925, 1.498, 12.024], [2.928, 1.228, 14.786], [2.768, 2.18, 11.654], [9.15, 6.914, 22.949], [6.467, 7.968, 19.728], [7.4, 9.666, 24.722], [5.653, 8.377, 24.342], [3.767, 8.387, 20.36], [2.154, 4.394, 22.759], [3.916, 5.163, 21.088], [3.904, 1.984, 24.781], [3.584, 4.596, 15.18], [0.542, 10.182, 16.183], [7.468, 5.547, 21.157], [9.156, 3.135, 24.347], [0.402, 0.55, 23.248], [5.658, 4.385, 22.762], [0.406, 1.984, 24.776], [7.373, 2.946, 21.169], [9.582, 10.409, 18.824], [7.505, 0.102, 20.963], [9.151, 8.378, 24.341], [9.386, 9.58, 20.652], [3.897, 9.668, 24.716], [7.401, 7.226, 24.769], [0.378, 0.393, 21.108], [0.553, 8.334, 20.404], [5.076, 0.779, 15.216], [5.649, 5.481, 18.582], [7.402, 5.794, 23.242], [9.557, 9.382, 17.085], [8.662, 7.811, 19.755], [1.967, 0.214, 19.055], [5.388, 9.455, 20.63], [8.996, 2.413, 19.28], [2.009, 4.485, 20.525], [3.899, 7.228, 24.768], [3.902, 4.423, 24.714], [2.197, 9.515, 20.644], [0.166, 6.663, 19.136], [0.398, 9.669, 24.713], [3.9, 5.797, 23.242], [8.837, 3.459, 17.473], [9.628, 4.915, 18.723], [7.406, 1.982, 24.783], [3.902, 0.55, 23.254], [0.404, 4.424, 24.71], [5.797, 4.478, 20.648], [5.656, 9.636, 22.764], [2.153, 6.916, 22.944], [5.656, 3.132, 24.349], [2.155, 1.664, 22.96], [5.676, 0.189, 19.093], [5.652, 6.91, 22.952], [0.234, 5.608, 21.104], [2.149, 9.64, 22.758], [9.154, 4.389, 22.759], [2.155, 3.136, 24.345], [5.655, 1.661, 22.967], [7.035, 1.28, 15.586], [7.617, 8.339, 17.851], [9.153, 1.664, 22.963], [7.404, 0.547, 23.255], [0.343, 3.107, 20.78], [7.244, 2.041, 17.406], [8.385, 2.891, 15.079], [2.151, 8.38, 24.338], [6.472, 8.704, 14.345], [7.022, 1.709, 19.598], [0.401, 5.799, 23.237], [7.406, 4.422, 24.717], [9.146, 9.639, 22.762], [0.521, 1.732, 19.257], [9.04, 4.127, 20.668], [0.402, 7.228, 24.764], [3.912, 1.262, 15.578], [7.281, 4.096, 18.96], [9.857, 0.596, 13.379], [8.178, 10.328, 15.895], [4.635, 4.134, 15.153], [5.685, 3.636, 15.109], [10.36, 7.622, 17.457], [1.892, 5.81, 19.083], [3.802, 1.427, 18.876], [6.68, 4.949, 18.111], [4.884, 7.044, 14.637], [1.373, 6.382, 14.564], [0.015, 2.387, 17.22], [3.86, 0.361, 21.124], [7.256, 5.043, 16.991], [0.641, 1.379, 15.106], [1.425, 1.482, 12.331], [5.674, 7.879, 14.492], [5.258, 2.734, 19.781], [2.256, 2.897, 19.271], [7.545, 8.029, 19.049], [3.823, 1.798, 16.73], [1.066, 5.297, 14.786]]}, "structure_after_r2SCAN": {"cell_angstrom": [10.5, 10.5, 30.0], "elements": "O O Si O Si O O O O O Si Si O O O O O O O Si O O Si O O O O O Si O O O O Si O Si O Si O O Si O O O Si O O O Si O Si Si Si Si Si O O O O O O O O O Si Si Si Si O Si O Si O O O Hf O O O O O O O Hf Hf O O O O O Hf Hf O O O O O O Hf Hf O O Hf O Hf O O Hf Hf O Hf Hf O O Hf O Hf O O Hf O O O O O O Hf O Hf O O Hf O O O Hf O Hf Hf O O Hf Hf O C O O O C O O O Dy C O O O O O Dy O C O O C O C", "tags": "11101100100001111100010011001010101110101001101101000000001100000111111121221212111222211121221111211111122112211222122221212222112211121122211211111111111111111111111", "positions_angstrom": [[2.234, 3.666, 11.952], [10.246, 4.666, 9.526], [2.458, 0.289, 9.381], [2.556, 7.418, 8.686], [10.021, 1.555, 12.167], [6.67, 1.869, 13.113], [2.048, 0.667, 7.859], [3.734, 3.728, 5.926], [1.457, 9.596, 9.826], [0.396, 8.59, 7.642], [4.088, 7.032, 8.336], [5.14, 9.681, 6.807], [4.251, 5.845, 7.248], [3.919, 10.196, 9.833], [5.457, 10.385, 12.031], [7.303, 4.293, 12.653], [0.12, 7.334, 9.804], [0.858, 5.781, 11.67], [7.866, 5.01, 7.537], [4.957, 4.532, 6.61], [5.914, 10.472, 8.008], [8.205, 10.481, 9.302], [1.022, 4.642, 8.5], [4.654, 8.32, 7.546], [6.628, 1.734, 10.549], [6.228, 8.905, 10.073], [7.579, 8.41, 7.837], [7.849, 2.363, 8.276], [7.909, 3.014, 13.407], [9.134, 9.117, 5.765], [9.429, 2.96, 12.833], [1.551, 3.405, 7.588], [7.119, 4.357, 9.933], [1.189, 8.236, 8.99], [-0.591, 4.571, 15.429], [10.195, 5.972, 10.554], [4.272, 8.161, 11.576], [7.139, 3.821, 8.356], [3.57, 5.751, 11.737], [9.204, 5.132, 5.394], [2.229, 5.066, 11.208], [6.347, 9.361, 5.732], [3.873, 10.435, 6.134], [2.247, 4.923, 9.566], [4.919, 9.435, 10.862], [7.524, 7.031, 5.65], [6.2, 6.261, 11.7], [2.362, 1.721, 10.088], [2.306, 0.413, 6.276], [4.163, 2.035, 11.945], [7.704, 5.474, 5.988], [7.001, 9.549, 8.832], [0.225, 5.644, 5.781], [2.143, 3.384, 6.046], [7.676, 8.526, 6.212], [5.615, 3.677, 7.827], [6.231, 4.824, 5.582], [2.024, 1.841, 5.542], [4.897, 6.542, 9.597], [9.381, 1.728, 10.639], [0.423, 7.21, 5.325], [0.58, 5.734, 7.375], [1.295, 9.807, 5.61], [1.266, 4.502, 5.217], [0.193, 8.676, 6.05], [4.749, 6.674, 11.197], [7.354, 5.2, 11.309], [8.056, 1.524, 9.719], [8.734, 6.032, 11.196], [5.689, 1.459, 11.857], [2.536, 0.464, 14.158], [2.53, 2.146, 11.636], [8.473, 6.537, 22.508], [5.774, 7.587, 19.333], [6.723, 9.289, 24.281], [4.976, 8.001, 23.901], [3.1, 8.03, 19.929], [1.478, 4.017, 22.318], [3.262, 4.776, 20.634], [3.227, 1.607, 24.34], [2.766, 4.412, 15.293], [-0.092, 9.583, 15.834], [6.798, 5.166, 20.706], [8.48, 2.758, 23.906], [-0.275, 0.173, 22.807], [4.981, 4.008, 22.321], [-0.271, 1.607, 24.334], [6.69, 2.563, 20.736], [8.871, 9.977, 18.366], [6.823, -0.286, 20.534], [8.474, 8.001, 23.9], [8.698, 9.189, 20.206], [3.221, 9.291, 24.275], [6.725, 6.849, 24.328], [-0.309, 0.01, 20.666], [-0.115, 7.969, 19.976], [4.562, 0.446, 15.058], [5.075, 5.111, 18.084], [6.725, 5.418, 22.801], [8.815, 8.913, 16.646], [7.966, 7.418, 19.331], [1.314, -0.171, 18.62], [4.72, 9.102, 20.197], [8.385, 2.014, 18.903], [1.365, 4.114, 20.096], [3.222, 6.851, 24.327], [3.225, 4.046, 24.273], [1.535, 9.144, 20.21], [-0.472, 6.286, 18.755], [-0.279, 9.292, 24.272], [3.224, 5.42, 22.801], [8.321, 3.108, 17.093], [9.038, 4.525, 18.353], [6.729, 1.605, 24.342], [3.226, 0.173, 22.813], [-0.273, 4.048, 24.269], [5.14, 4.084, 20.202], [4.979, 9.259, 22.323], [1.476, 6.539, 22.503], [4.98, 2.755, 23.908], [1.478, 1.287, 22.519], [5.022, -0.193, 18.643], [4.975, 6.533, 22.511], [-0.431, 5.247, 20.669], [1.473, 9.263, 22.317], [8.478, 4.012, 22.318], [1.478, 2.759, 23.904], [4.978, 1.284, 22.526], [6.498, 0.98, 15.241], [6.886, 7.902, 17.429], [8.476, 1.288, 22.522], [6.727, 0.17, 22.814], [-0.287, 2.744, 20.404], [6.686, 1.648, 17.049], [7.898, 2.693, 14.985], [1.474, 8.003, 23.897], [7.22, 7.332, 14.585], [6.391, 1.322, 19.166], [-0.276, 5.422, 22.796], [6.73, 4.045, 24.276], [8.469, 9.262, 22.321], [-0.103, 1.347, 18.921], [8.387, 3.733, 20.265], [-0.274, 6.852, 24.323], [3.295, 0.685, 15.122], [6.685, 3.713, 18.529], [9.584, 0.468, 13.228], [7.503, 9.922, 15.411], [3.763, 3.853, 15.142], [4.756, 3.275, 14.965], [9.625, 7.177, 17.061], [1.244, 5.43, 18.638], [3.16, 1.024, 18.42], [6.134, 4.587, 17.677], [5.265, 6.197, 14.677], [0.399, 6.502, 14.66], [-0.508, 1.948, 16.88], [3.192, 0.008, 20.664], [6.783, 4.702, 16.595], [0.378, 0.841, 15.034], [1.172, 1.477, 12.256], [6.245, 6.753, 14.654], [4.623, 2.373, 19.252], [1.645, 2.502, 18.896], [6.842, 7.625, 18.641], [2.803, 1.19, 16.203], [-0.095, 5.563, 15.068]]}, "notes_on_the_results": {"known_limit": "Where our DFT code holds a lanthanide's 4f shell in the core, it uses pslibrary's PAW files with an added f projector. That projector was set by agreement with VASP, so a repeat in VASP isn't wholly independent. "}, "run_times": ["melt and quench of 2 cells with the learned potential PET-MAD, 64 runs (167 atoms): 2,157 to 5,094 s each on 4 vCPUs (AMD EPYC, Intel Xeon).", "r²SCAN relaxation in our DFT code, 122 runs (167 atoms): 182 to 1,385 s each on 16 vCPUs (AMD EPYC, Intel Xeon).", "HSE06 single point in our DFT code, 4 runs (167 atoms): 470 to 719 s each on 16 vCPUs (AMD EPYC).", "r²SCAN relaxation in our DFT code (167 atoms): 643 s on 16 vCPUs (AMD EPYC)."]}